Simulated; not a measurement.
{"formula": "Ca3Pd3Zn2", "space_group": "Cmcm", "property": "electric field gradients and quadrupole couplings", "method": {"name": "r²SCAN", "program": "our DFT code", "known_error": "In our tests on 74 crystals, 83 quadrupole couplings of various elements lay typically 10% from the measured ones, and within 25% four times in five, though small ones can be far off."}, "notes": ["The gradients are for atoms at rest. Vzz is the tensor's principal value of largest size. A coupling is the size of eQVzz/h, for the isotope's tabulated quadrupole moment Q (Stone, IAEA, INDC(NDS)-0833, 2021). A site's number counts its element's sites in the structure's order."], "caution": "Some of these results are doubtful; see the notes after them.", "structure": {"cell": {"a": 4.309, "b": 10.916, "c": 14.331}, "sites": [["Ca", "4c", 0, 0.138, 0.25], ["Ca", "8f", 0, 0.4203, 0.1086], ["Pd", "4c", 0, 0.8345, 0.25], ["Pd", "8f", 0, 0.1144, 0.04], ["Zn", "8f", 0, 0.2818, 0.5915]], "relaxed_in": "r²SCAN", "starting_structure": "a calculated one from the Alexandria database"}, "values": {"sites": {"Ca1": {"Vzz_1e21_V_per_m2": -1.64, "asymmetry": 0.4, "isotope": "43Ca", "quadrupole_coupling_size_MHz": 1.62, "highest_NQR_line_MHz": 0.342}, "Ca2": {"Vzz_1e21_V_per_m2": 1.63, "asymmetry": 0.71, "isotope": "43Ca", "quadrupole_coupling_size_MHz": 1.61, "highest_NQR_line_MHz": 0.326}, "Pd1": {"Vzz_1e21_V_per_m2": 5.09, "asymmetry": 0.42, "isotope": "105Pd", "quadrupole_coupling_size_MHz": 81.2, "highest_NQR_line_MHz": 23.6}, "Pd2": {"Vzz_1e21_V_per_m2": -6.49, "asymmetry": 0.71, "isotope": "105Pd", "quadrupole_coupling_size_MHz": 104, "highest_NQR_line_MHz": 28.8}, "Zn": {"Vzz_1e21_V_per_m2": 2.36, "asymmetry": 0.04, "Vzz_axis": "at 74° to its shortest bond (to Pd)", "isotope": "67Zn", "quadrupole_coupling_size_MHz": 6.97, "highest_NQR_line_MHz": 2.09}}}, "ground_state": {"method": "r²SCAN", "program": "our DFT code", "energy_above_hull_meV_per_atom": 36, "magnetic_order": "none"}, "notes_on_the_results": {"notes": ["Among the atoms of Zn, Vzz lies along 2 different directions.", "The gradient at Pd1 and Pd2 is what is left of large parts that cancel. In our repeats of gradients over 0.3 × 10²¹ V/m² that passed our other checks, our DFT code's and VASP's sizes differed by over a quarter at 3 of 36 sites of Pd and 12 of 55 of Pt.", "At Ca1, Ca2, Pd1 and Pd2, a coarser mesh of k-points may change the gradient by up to a quarter, or by 0.04 × 10²¹ V/m² where it is small."]}, "run_times": {"this_property": ["Our DFT code, r²SCAN single point with electric field gradients, 2 runs (16 atoms): 17 s (648 k-points) and 31 s (288 k-points) on 16 vCPUs."]}}